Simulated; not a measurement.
{"formula": "ZrCu2Ga2", "space_group": "I4/mmm", "property": "plasma frequency and Fermi velocity", "method": {"name": "r²SCAN", "program": "The DFT code and BoltzTraP2 26.3.1", "known_error": "In our tests on 28 metals, its plasma frequencies missed the measured ones by 13% in the median and were mostly too high, most of all in the magnets Fe and FeSn, at 1.7 and 2.6 times the measured."}, "notes": ["BoltzTraP2 interpolated the bands from 264 irreducible k-points. The sums over the Fermi surface are at 300 K, without spin–orbit coupling. The plasma frequency is Drude's, unscreened. All electrons are taken to have one mean free path λ, which isn't calculated. Correlations that make electrons heavier are left out."], "values": {"plasma_frequency_eV": 5.63, "rms_fermi_velocity_1e5_m_per_s": 7.18, "resistivity_times_mean_free_path_1e-16_ohm_m2": 11.5, "lowest_plasma_frequency_eV": 5.27, "highest_plasma_frequency_eV": 6.29, "resistivity_times_mean_free_path_along_best_axis_1e-16_ohm_m2": 8.72, "resistivity_times_mean_free_path_along_worst_axis_1e-16_ohm_m2": 13.7}, "structure": {"cell": {"a": 3.866, "c": 10.286}, "sites": [["Zr", "2a", 0, 0, 0], ["Cu", "4d", 0, 0.5, 0.25], ["Ga", "4e", 0, 0, 0.3852]], "relaxed_in": "r²SCAN", "starting_structure": "a calculated one from the Alexandria database"}, "ground_state": {"method": "r²SCAN", "program": "dft", "energy_above_hull_meV_per_atom": 45, "magnetic_order": "none"}, "notes_on_the_results": {"notes": ["The plasma frequency is 5.27 eV in the ab plane and 6.29 along c, with a root mean square of 5.63. On their own k-mesh, these sums have 0.36 states per eV and atom at the Fermi level.", "The resistivity times λ is 13.7 × 10⁻¹⁶ Ω m² in the ab plane and 8.72 along c, with a harmonic mean of 11.5."]}, "run_times": {"this_property": ["r²SCAN single point with band energies, 3 runs (5 atoms, 576 k-points): from 10 s (bands at 89 k-points) to 16 s (bands at 264 k-points) on 4 vCPUs (AMD EPYC), summing to 41 s.", "BoltzTraP2, band interpolation and Boltzmann transport, 2 runs (5 atoms): 11 s (4 bands, 264 irreducible k-points) and 15 s (5 bands, 89 irreducible k-points) on 4 vCPUs (Intel Xeon).", "Together these used 4.5 vCPU-minutes."]}}